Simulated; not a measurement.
{"formula": "AuIBr", "space_group": "P-1", "property": "electric field gradients and quadrupole couplings", "method": {"name": "r²SCAN+rVV10", "program": "dft", "known_error": "These runs use's own PAW data, which differ from the ground state's."}, "notes": ["The gradients are for atoms at rest. Vzz is the tensor's principal value of largest size. A coupling is the size of eQVzz/h, for the isotope's tabulated quadrupole moment Q (Stone, IAEA, INDC(NDS)-0833, 2021).", "Spin–orbit coupling is left out, which can move the gradients at and beside Au and I. In our tests it moved some heavy elements' by next to nothing, and Bi's in Bi₂Se₃ by over half."], "caution": "Some of these results are doubtful; see the notes after them.", "structure": {"cell": {"a": 4.333, "b": 6.595, "c": 6.879, "alpha": 81.84, "beta": 84.08, "gamma": 76.37}, "sites": [["Au", "2i", 0.256, 0.0058, 0.2475], ["I", "2i", 0.2731, 0.2793, 0.9253], ["Br", "2i", 0.2209, 0.7493, 0.5635]], "relaxed_in": "r²SCAN+rVV10", "starting_structure": "a guess, made by putting other elements into another crystal's structure, and relaxing or resizing it with learned potentials"}, "values": {"sites": {"Au": {"Vzz_1e21_V_per_m2": 12.0, "asymmetry": 0.78, "Vzz_axis": "at 89° to its shortest bond (to Br)", "isotope": "197Au", "quadrupole_coupling_size_MHz": 159, "highest_NQR_line_MHz": 87.0}, "I": {"Vzz_1e21_V_per_m2": -68.6, "asymmetry": 0.22, "isotope": "127I", "quadrupole_coupling_size_MHz": 1141, "highest_NQR_line_MHz": 339}, "Br": {"Vzz_1e21_V_per_m2": 33.5, "asymmetry": 0.96, "isotope": "79Br", "quadrupole_coupling_size_MHz": 250, "highest_NQR_line_MHz": 143}}}, "ground_state": {"method": "r²SCAN+rVV10", "program": "dft", "energy_above_hull_meV_per_atom": 30, "magnetic_order": "none"}, "notes_on_the_results": {"notes": ["By Löwdin's projections in the DFT code, Au's d orbitals hold 9.63 electrons, and dxy + dx²−y² − (dxz + dyz)/2 − dz² is −0.27, with z along the axis of Vzz. These counts move charge from anions to cations, so they compare only between sites with like neighbours, and to about 0.03 electron. A positive imbalance makes Vzz more positive, but uneven p orbitals, which aren't counted, often outweigh it.", "The gradient at Au is less sure than the known error says. Those of linear gold(I) were 11 to 38% too small, and those of square-planar gold(III) up to 1.9 mm/s off, most of all where the measured one is near zero.", "At I and Br, a coarser mesh of k-points may change the gradient by up to a quarter, or by 0.04 × 10²¹ V/m² where it is small.", "Where the asymmetry is near 1, Vzz's sign and axis say little.", "The remaining notes are on the crystal's structure and ground state.", "In our runs, under 1% of the halogen-rich crystals that began from a measured structure were metals without moments. So the real crystal may distort, split its valences or take moments, and have a gap, though HSE06 seldom opened one in such a metal's own structure."]}, "run_times": {"this_property": ["r²SCAN+rVV10 single point with electric field gradients (6 atoms, 2,280 k-points): 3.1 min on 16 vCPUs (Intel Xeon).", "r²SCAN+rVV10 single point with electric field gradients on a coarser k-mesh as a check (6 atoms, 1,050 k-points): 2.0 min on 4 vCPUs (Intel Xeon).", "r²SCAN+rVV10 single point (6 atoms, 540 k-points): 10 s on 16 vCPUs (AMD EPYC).", "Together these used 61 vCPU-minutes."]}}